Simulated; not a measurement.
{"formula": "S2Br2", "space_group": "Aea2", "property": "spin–orbit splittings at the band edges", "method": {"name": "r²SCAN with spin–orbit coupling", "program": "dft", "known_error": "In our tests on 11 semiconductors with no atom heavier than tellurium, r²SCAN's split-off energies were typically 5% under the measured ones (in Carrier and Wei, arXiv:cond-mat/0403409), while its gaps are usually too narrow, and its spin splittings have had only one test against measurement (Sakano et al., arXiv:1205.3005)."}, "notes": ["The bands, and so the gap, were made self-consistent with spin–orbit coupling, with no atom moved.", "Coordinates of k are in the reciprocal axes of the conventional cell.", "The remaining notes are on the crystal's structure and ground state.", "In a crystal of molecules, the gap in r²SCAN+rVV10 was typically 35 to 45% narrower than by G₀W₀ in our tests."], "structure": {"cell": {"a": 13.813, "b": 6.524, "c": 5.07}, "sites": [["S", "8b", 0.0458, 0.1117, 0], ["Br", "8b", 0.1644, 0.0627, 0.3083]], "relaxed_in": "r²SCAN+rVV10", "starting_structure": "a measured one from the Crystallography Open Database"}, "values": {"r²SCAN_gap_without_the_coupling_eV": 2.09, "r²SCAN_gap_with_the_coupling_eV": 2.04, "valence_top_at": "near k = (0.5, 0.41, 0.54)", "conduction_bottom_at": "near k = (0.25, 0, 0)", "valence_spin_splitting_meV": 27, "conduction_spin_splitting_meV": 25, "conduction_spin_splitting_coefficient_α_eV_Å": 0.2}, "ground_state": {"method": "r²SCAN+rVV10", "program": "dft", "energy_above_hull_meV_per_atom": 0, "magnetic_order": "none"}, "notes_on_the_results": {"notes": ["Without the coupling, neither edge is a threefold level that lies clear of the other bands, so no split-off energy is given.", "Spins at the valence edge: the band's two branches lie 27 meV apart. The edge lies 0.101 Å⁻¹ from the zone-boundary point k = (0.5, 0.5, 0.5), where time reversal makes them meet, and 24 meV higher than the band there. The mean of the two branches is higher at the edge too, and without the coupling the edge already lies 0.10 Å⁻¹ from that point. So it has been moved by something besides the splitting, and no linear coefficient describes it. Close to that point the band's branches part by 2αk, with α of 0.65 eV Å roughly along [0 1 −3] and next to nothing across it, which doesn't count as the edge's.", "Spins at the conduction edge: the band's two branches lie 25 meV apart. The edge lies 0.114 Å⁻¹ from Γ, where time reversal makes them meet, and 16 meV lower than the band there. Near Γ they part by 2αk, with a linear coefficient α of 0.20 eV Å along [1 0 0] and next to nothing across it. The spins keep mostly to one axis, along [0 1 0]. Their component along it makes up 97% of their squared length, with each direction of k weighted by its splitting squared. Rashba's pattern makes up 33% of the spins' squared length, with the same weights."]}, "run_times": {"this_property": ["r²SCAN single point, 2 runs (8 atoms): 6 s (48 k-points) and 14 s (216 k-points) on 4 vCPUs (AMD EPYC).", "r²SCAN single point with band energies, 2 runs (8 atoms, 48 k-points): 16 s (bands at 83 k-points) and 24 s (bands at 91 k-points) on 4 vCPUs (AMD EPYC).", "r²SCAN+SOC single point with band energies (8 atoms, 48 k-points, with a search for the band edges over many further k-points): 4.5 min on 16 vCPUs (AMD EPYC).", "Together these used 76 vCPU-minutes."]}}